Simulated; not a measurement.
{"formula": "Sr5V2N6", "space_group": "C2/c", "property": "electric field gradients and quadrupole couplings", "method": {"name": "r²SCAN", "program": "dft", "known_error": "In our tests on 74 crystals, 83 quadrupole couplings of various elements lay typically 10% from the measured ones, and within 25% four times in five, though small ones can be far off."}, "notes": ["The gradients are for atoms at rest. Vzz is the tensor's principal value of largest size. A coupling is the size of eQVzz/h, for the isotope's tabulated quadrupole moment Q (Stone, IAEA, INDC(NDS)-0833, 2021). A site's number counts its element's sites in the structure's order."], "caution": "Some of these results are doubtful; see the notes after them.", "structure": {"cell": {"a": 10.336, "b": 6.545, "c": 13.633, "beta": 101.55}, "sites": [["Sr", "4e", 0, 0.1175, 0.25], ["Sr", "8f", 0.069, 0.2404, 0.9977], ["Sr", "8f", 0.1575, 0.4137, 0.7172], ["V", "8f", 0.2245, 0.3632, 0.4263], ["N", "8f", 0.0605, 0.4476, 0.3719], ["N", "8f", 0.1504, 0.0498, 0.642], ["N", "8f", 0.2267, 0.0647, 0.4346]], "relaxed_in": "r²SCAN", "starting_structure": "a calculated one from the Alexandria database"}, "values": {"sites": {"Sr1": {"Vzz_1e21_V_per_m2": -7.01, "asymmetry": 0.82, "isotope": "87Sr", "quadrupole_coupling_size_MHz": 51.7, "highest_NQR_line_MHz": 8.12}, "Sr2": {"Vzz_1e21_V_per_m2": 6.59, "asymmetry": 0.77, "isotope": "87Sr", "quadrupole_coupling_size_MHz": 48.6, "highest_NQR_line_MHz": 7.7}, "Sr3": {"Vzz_1e21_V_per_m2": 12.2, "asymmetry": 0.71, "isotope": "87Sr", "quadrupole_coupling_size_MHz": 89.8, "highest_NQR_line_MHz": 14.3}, "V": {"Vzz_1e21_V_per_m2": -5.12, "asymmetry": 0.22, "Vzz_axis": "at 56° to its shortest bond (to N)", "isotope": "51V", "quadrupole_coupling_size_MHz": 6.44, "highest_NQR_line_MHz": 1.37}, "N1": {"Vzz_1e21_V_per_m2": -2.4, "asymmetry": 0.54, "isotope": "14N", "quadrupole_coupling_size_MHz": 1.18, "highest_NQR_line_MHz": 1.05}, "N2": {"Vzz_1e21_V_per_m2": -2.19, "asymmetry": 0.46, "isotope": "14N", "quadrupole_coupling_size_MHz": 1.08, "highest_NQR_line_MHz": 0.937}, "N3": {"Vzz_1e21_V_per_m2": 1.41, "asymmetry": 0.71, "isotope": "14N", "quadrupole_coupling_size_MHz": 0.696, "highest_NQR_line_MHz": 0.646}}}, "ground_state": {"method": "r²SCAN", "program": "dft", "energy_above_hull_meV_per_atom": 66, "magnetic_order": "none"}, "notes_on_the_results": {"notes": ["By Löwdin's projections, V's d orbitals hold 3.63 electrons, and dxy + dx²−y² − (dxz + dyz)/2 − dz² is −0.20, with z along the axis of Vzz. These counts move charge from anions to cations, so they compare only between sites with like neighbours, and to about 0.03 electron. A positive imbalance makes Vzz more positive, but uneven p orbitals, which aren't counted, often outweigh it.", "Where the asymmetry is near 1, Vzz's sign and axis say little.", "The remaining notes are on the crystal's structure and ground state.", "In r²SCAN, a gap as narrow as this crystal's is often half the real one, or less."]}, "run_times": {"this_property": ["r²SCAN single point with electric field gradients (26 atoms, 100 k-points): 13 s on 16 vCPUs (AMD EPYC).", "r²SCAN single point (26 atoms, 100 k-points): 20 s on 16 vCPUs (AMD EPYC).", "Together these used 8.8 vCPU-minutes."]}}